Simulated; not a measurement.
{"formula": "La2AuSn", "space_group": "Amm2", "property": "relaxed structure and formation energy", "method": {"name": "r²SCAN", "program": "our DFT code", "known_error": "On alloys and other crystals with few anions or none in our tests, it missed measured formation enthalpies by 0.05 eV per atom and volumes by 1.5% on average. Its competing phases and elements may have used any of our builds. Put on one zero, their energies agreed within 0.13 meV per atom in nine of ten, but about one magnetic run in fifty ended in another state."}, "notes": ["A learned potential took the relaxation's first steps, and DFT finished it. No distortion of lower symmetry was looked for, except any that an order of spins or orbitals brings, so the crystal may be unstable against one.", "The values with spin–orbit coupling rest on a further run, with no atom moved. All the others leave it out. In our tests on six compounds, our DFT code and VASP differed by 0.01 eV per atom on average in the coupling's effect on the formation energy.", "The hull is built from a list of measured and predicted phases of these elements, in the same method. Most of those were relaxed by a learned potential and then loosely by DFT, which in a few left the potential's cell as it was.", "In our tests the cohesive energies of 22 transition metals missed by 0.4 eV per atom on average, and a compound carries its elements' errors in proportion.", "The states at the Fermi level are averaged over about 0.1 eV.", "A label such as La1 counts that element's sites, in the structure's order.", "The formation energy is relative to double hcp La, fcc Au and grey Sn.", "r²SCAN puts grey tin, the reference for Sn, about 0.1 eV per atom too far below white tin, the metal (against the real difference in Mehl et al., arXiv:2010.07168). So a metal's formation energy can be about 0.1 eV too high for each Sn atom, as our fit to measured intermetallics also finds, with a wide scatter. That changes its energy above the hull only where elemental Sn is a competing phase."], "values": {"formation_energy_eV_per_atom": -0.884, "energy_above_hull_meV_per_atom": 40, "cohesive_energy_eV_per_atom": 4.52, "band_gap_eV": 0.0, "states_at_fermi_level_per_eV_per_atom": 0.8, "unenhanced_sommerfeld_coefficient_mJ_per_K2_per_mol_of_atoms": 1.89, "density_g_per_cm3": 8.1, "volume_Å3_per_atom": 30.42, "magnetic_order": "none", "formation_energy_with_spin_orbit_eV_per_atom": -0.899, "band_gap_with_spin_orbit_eV": 0.0, "states_at_fermi_level_with_spin_orbit_per_eV_per_atom": 0.77, "dimensions_of_bonding": 3, "is_polar": true, "nearest_neighbours_Å": {"Au–Sn": 3.03, "La–Au": 3.2}, "neighbours": {"La1": "3 Au (1 at 3.20 and 2 at 3.49 Å), 4 Sn at 3.30 Å and 2 La at 3.98 Å", "La2": "4 Au at 3.27 Å, 3 Sn (1 at 3.36 and 2 at 3.37 Å) and 2 La at 3.98 Å", "Au": "2 Sn at 3.03 Å and 7 La (1 at 3.20, 4 at 3.27 and 2 at 3.49 Å)", "Sn": "2 Au at 3.03 Å and 7 La (4 at 3.30, 1 at 3.36 and 2 at 3.37 Å)"}, "lowest_mixture_of_other_formulas": [{"formula": "La4Sn3", "space_group": "I-43d", "share_of_atoms": 0.438, "formation_energy_eV_per_atom": -0.931, "structure_is_by_analogy": true}, {"formula": "LaAu", "space_group": "Cmcm", "share_of_atoms": 0.375, "formation_energy_eV_per_atom": -0.9, "structure_is_from": "the Materials Project"}, {"formula": "LaAuSn", "space_group": "P6_3mc", "share_of_atoms": 0.188, "formation_energy_eV_per_atom": -0.956, "structure_is_from": "the Materials Project"}], "energy_above_that_mixture_meV_per_atom": 40}, "structure": {"cell": {"a": 4.622, "b": 4.479, "c": 11.757}, "sites": [["La", "2a", 0, 0, 0], ["La", "2b", 0.5, 0, 0.2756], ["Au", "2a", 0, 0, 0.7278], ["Sn", "2b", 0.5, 0, 0.5612]], "relaxed_in": "r²SCAN", "before_relaxation": {"source": "a calculated one from the Open Quantum Materials Database", "space_group": "Amm2", "cell": {"a": 4.659, "b": 4.389, "c": 11.801}, "sites": [["La", "2a", 0, 0, 0], ["La", "2b", 0.5, 0, 0.2791], ["Au", "2a", 0, 0, 0.7265], ["Sn", "2b", 0.5, 0, 0.5603]]}}, "notes_on_the_results": {"notes": ["Another structure of this formula, one built by analogy with a form of Pm₂AuSn, in space group Fm-3m, lies 53 meV per atom above the crystal.", "No lower state came from starting with parallel or opposed spins. The first, coarse run had moments, which died in the relaxation."]}, "run_times": {"relaxation_and_ground_state": ["The learned potential PET-MAD, first guess at the structure, which DFT may not use (4 atoms): 12 s on 4 vCPUs (AMD EPYC).", "Our DFT code, r²SCAN single point, 10 runs: from 13 s (4 atoms, 420 k-points, light settings) to 49 s (8 atoms, 210 k-points, spin-polarised, light settings) on 4 vCPUs (AMD EPYC), summing to 4.3 min.", "Our DFT code, r²SCAN single point, 2 runs (8 atoms, spin-polarised, light settings): 20 s (200 k-points) and 27 s (240 k-points) on 16 vCPUs (AMD EPYC).", "Our DFT code, r²SCAN relaxation, 2 runs (4 atoms, 5 steps): 19 s (320 k-points, spin-polarised) and 34 s (1,760 k-points) on 16 vCPUs (AMD EPYC).", "Our DFT code, r²SCAN single point with band energies (4 atoms, 420 k-points, bands at 268 k-points): 22 s on 4 vCPUs (AMD EPYC).", "Our DFT code, r²SCAN single point with density of states (4 atoms, 1,500 k-points): 18 s on 16 vCPUs (AMD EPYC).", "Our DFT code, r²SCAN+SOC single point with density of states (4 atoms, 1,500 k-points): 68 s on 16 vCPUs (AMD EPYC).", "Together these used 69 vCPU-minutes."]}}